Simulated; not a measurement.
{"formula": "Zn3As2O6", "space_group": "Pbam", "property": "electronic permittivity and Born charges", "method": {"name": "HSE06 perturbation theory, with the ions held, on the structure from r²SCAN", "program": "dft", "known_error": "In our tests of HSE06 on 19 crystals without moments, the electronic permittivity was typically 2% from the measured one, and at worst 35% too low."}, "notes": ["The indices and the reflectance, at normal incidence, hold well below the gap and above the vibrations, and the polarisability is by Clausius and Mossotti's relation. A single permittivity is a mean over directions, and the single index and the reflectance follow from the mean electronic permittivity. The principal indices are listed lowest first, and the birefringence is their spread.", "Tensors have x along a and y in the plane of a and b, and a Born tensor is that of the atom at its site's listed position, with a row for each direction of the field. An element's sites are numbered in the structure's order.", "The structure's stability wasn't tested in HSE06.", "The remaining notes are on the crystal's structure and ground state.", "The gap in r²SCAN is typically 20 to 30% too narrow, by our tests."], "values": {"electronic_permittivity": 3.06, "refractive_index": 1.75, "principal_refractive_indices": [1.715, 1.749, 1.779], "birefringence": 0.063, "reflectance_below_the_gap": 0.074, "electronic_polarisability_Å3_per_formula_unit": 16.7, "electronic_permittivity_tensor": [[2.94, 0, 0], [0, 3.06, 0], [0, 0, 3.16]], "born_charges_e": [{"site": "Zn1", "mean": 2.23, "tensor": [[1.71, -0.12, 0], [0.05, 2.53, 0], [0, 0, 2.46]]}, {"site": "Zn2", "mean": 2.13, "tensor": [[2.25, 0.08, 0.21], [-0.08, 1.99, 0.15], [-0.13, -0.15, 2.15]]}, {"site": "As1", "mean": 2.41, "tensor": [[1.91, -0.37, 0], [-0.4, 2.52, 0], [0, 0, 2.81]]}, {"site": "As2", "mean": 2.3, "tensor": [[2.11, 0.47, 0], [0.43, 2.06, 0], [0, 0, 2.72]]}, {"site": "O1", "mean": -1.93, "tensor": [[-2.29, -0.75, 0], [-1.4, -1.93, 0], [0, 0, -1.56]]}, {"site": "O2", "mean": -1.86, "tensor": [[-1.32, -0.96, 0], [-0.35, -2.42, 0], [0, 0, -1.85]]}, {"site": "O3", "mean": -1.84, "tensor": [[-1.67, -0.09, -0.72], [0.11, -1.69, 0.32], [-1.13, -0.11, -2.16]]}, {"site": "O4", "mean": -1.87, "tensor": [[-1.65, 0.1, 0.05], [-0.24, -1.68, -0.91], [-0.52, -1.14, -2.28]]}]}, "measured": ["Measured: refractive index 1.79 (reinerite, at 589 nm, middle principal value).", "Measured: refractive index 1.82 (reinerite, at 589 nm, greatest principal value)."], "structure": {"cell": {"a": 6.139, "b": 14.375, "c": 7.818}, "sites": [["Zn", "4e", 0, 0, 0.1852], ["Zn", "8i", 0.067, 0.2217, 0.2844], ["As", "4g", 0.0885, 0.6254, 0], ["As", "4h", 0.2268, 0.4017, 0.5], ["O", "4g", 0.1657, 0.0614, 0], ["O", "4h", 0.164, 0.2812, 0.5], ["O", "8i", 0.0863, 0.8957, 0.3261], ["O", "8i", 0.1524, 0.6998, 0.1748]], "relaxed_in": "r²SCAN", "starting_structure": "a measured one from the Crystallography Open Database"}, "ground_state": {"method": "r²SCAN", "program": "dft", "energy_above_hull_meV_per_atom": 0, "magnetic_order": "none"}, "run_times": {"this_property": ["HSE06 single point (44 atoms, 4 k-points): 21 s on 16 vCPUs (AMD EPYC).", "HSE06 DFPT permittivity and Born charges with their ground state (44 atoms, 4 k-points, further k-points of its own for the field's response): 3.7 min on 16 vCPUs (AMD EPYC).", "Together these used 65 vCPU-minutes."]}}